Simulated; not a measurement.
{"formula": "Rh4SiAs3", "space_group": "Pm", "property": "relaxed structure and formation energy", "method": {"name": "r²SCAN", "program": "dft", "known_error": "On compounds other than oxides and halides in our tests, it missed measured formation enthalpies by 0.06 eV per atom and volumes by 1.6% on average. Its competing phases and elements may have used any of our builds. Put on one zero, their energies agreed within 0.13 meV per atom in nine of ten, but about one magnetic run in fifty ended in another state."}, "notes": ["A learned potential took the relaxation's first steps, and DFT finished it. No distortion of lower symmetry was looked for, except any that an order of spins or orbitals brings, so the crystal may be unstable against one.", "The hull is built from a list of measured and predicted phases of these elements, in the same method. Most of those were relaxed by a learned potential and then loosely by DFT, which in a few left the potential's cell as it was.", "In our tests the cohesive energies of 22 transition metals missed by 0.4 eV per atom on average, and a compound carries its elements' errors in proportion.", "The states at the Fermi level are averaged over about 0.1 eV.", "A label such as Rh1 counts that element's sites, in the structure's order.", "The formation energy is relative to fcc Rh, diamond Si and black As (not its usual form).", "Our list of phases has no other structure of this formula, so none was compared."], "structure": {"cell": {"a": 5.555, "b": 3.587, "c": 6.076, "beta": 89.97}, "sites": [["Rh", "1a", 0, 0, 0], ["Rh", "1a", 0.495, 0, 0.8869], ["Rh", "1b", 0.0044, 0.5, 0.4019], ["Rh", "1b", 0.4961, 0.5, 0.5043], ["Si", "1a", 0.1951, 0, 0.6115], ["As", "1a", 0.6913, 0, 0.2832], ["As", "1b", 0.3065, 0.5, 0.1109], ["As", "1b", 0.8144, 0.5, 0.7774]], "relaxed_in": "r²SCAN", "before_relaxation": {"source": "a calculated one from the Open Quantum Materials Database", "space_group": "Pm", "cell": {"a": 5.62, "b": 3.574, "c": 6.156, "beta": 90.07}, "sites": [["Rh", "1a", 0, 0, 0], ["Rh", "1a", 0.4953, 0, 0.8863], ["Rh", "1b", 0.0008, 0.5, 0.3991], ["Rh", "1b", 0.4923, 0.5, 0.5055], ["Si", "1a", 0.1936, 0, 0.6126], ["As", "1a", 0.6901, 0, 0.282], ["As", "1b", 0.3063, 0.5, 0.1128], ["As", "1b", 0.8129, 0.5, 0.7758]]}}, "values": {"formation_energy_eV_per_atom": -0.617, "energy_above_hull_meV_per_atom": 30, "cohesive_energy_eV_per_atom": 5.0, "band_gap_eV": 0.0, "states_at_fermi_level_per_eV_per_atom": 0.36, "unenhanced_sommerfeld_coefficient_mJ_per_K2_per_mol_of_atoms": 0.86, "density_g_per_cm3": 9.11, "volume_Å3_per_atom": 15.13, "magnetic_order": "none", "dimensions_of_bonding": 3, "is_polar": true, "nearest_neighbours_Å": {"Rh–Si": 2.36, "Rh–As": 2.43}, "neighbours": {"Rh1": "5 As (1 at 2.43, 2 at 2.47 and 2 at 2.56 Å), 1 Si at 2.60 Å and 4 Rh (1 at 2.83, 1 at 2.89 and 2 at 3.03 Å)", "Rh2": "1 Si at 2.36 Å, 5 As (2 at 2.48, 2 at 2.61 and 1 at 2.64 Å) and 4 Rh (1 at 2.83, 1 at 2.89 and 2 at 2.94 Å)", "Rh3": "4 As (1 at 2.44, 1 at 2.51 and 2 at 2.60 Å), 2 Si at 2.44 Å and 4 Rh (1 at 2.80, 1 at 2.89 and 2 at 3.03 Å)", "Rh4": "4 As (1 at 2.43, 2 at 2.49 and 1 at 2.61 Å), 2 Si at 2.54 Å and 4 Rh (1 at 2.80, 1 at 2.89 and 2 at 2.94 Å)", "Si": "6 Rh at 2.36 to 2.60 Å", "As1 and As2": "6 Rh at 2.43 to 2.64 Å", "As3": "6 Rh at 2.43 to 2.61 Å"}, "shortest_distances_of_other_pairs_Å": {"Si–Si": 3.59}, "lowest_mixture_of_other_formulas": [{"formula": "RhAs2", "space_group": "P2_1/c", "share_of_atoms": 0.438, "formation_energy_eV_per_atom": -0.568, "structure_is_from": "the Materials Project"}, {"formula": "Rh3Si2", "space_group": "P-3m1", "share_of_atoms": 0.312, "formation_energy_eV_per_atom": -0.858, "structure_is_from": "the Materials Project"}, {"formula": "Rh2As", "space_group": "Fm-3m", "share_of_atoms": 0.25, "formation_energy_eV_per_atom": -0.525, "structure_is_from": "the Materials Project"}], "energy_above_that_mixture_meV_per_atom": 30}, "notes_on_the_results": {"notes": ["Through their 5 As, Rh1 and Rh2 each share a face with 1 Rh, edges with 5 Rh, and corners with 12 Rh (Rh–As–Rh 71 to 134°). Through their 4 As, Rh3 and Rh4 each share a face with 1 Rh, edges with 2 Rh, and corners with 13 Rh (Rh–As–Rh 67 to 134°). That count leaves out Si.", "The relaxed crystal is itself among the listed phases, one from OQMD.", "No lower state came from starting with parallel spins."]}, "run_times": {"relaxation_and_ground_state": ["The learned potential PET-MAD, first guess at the structure, which DFT may not use (8 atoms): 12 s on 4 vCPUs (Intel Xeon).", "r²SCAN single point, 4 runs (8 atoms): from 15 s (280 k-points, light settings) to 32 s (280 k-points, spin-polarised, light settings) on 4 vCPUs (AMD EPYC), summing to 98 s.", "r²SCAN single point (8 atoms, 672 k-points): 13 s on 16 vCPUs (AMD EPYC).", "r²SCAN relaxation, 2 runs (8 atoms): 17 s (320 k-points, 6 steps) and 27 s (672 k-points, 5 steps) on 16 vCPUs (AMD EPYC).", "r²SCAN single point with band energies (8 atoms, 400 k-points, bands at 486 k-points): 19 s on 16 vCPUs (AMD EPYC).", "Together these used 28 vCPU-minutes."]}}